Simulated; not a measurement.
{"molecule": "MoCl2Br2", "what": "The cross section and rate for the ionisation of dibromodichloromolybdenum by electrons, with its polarisability, in the gas", "formula": "Br2Cl2Mo", "about": "Each species is calculated as one molecule in vacuum, in its lowest form found. Molecules are chosen to fill series, and some have never been made.", "series": ["The ions of MCl2Br2, in the gas", "The ions of MoCl2X2, in the gas", "The ions of MoClₙBr2, in the gas", "The ions of MoCl₄₋ₙBrₙ, in the gas", "The ions of MoCl2Brₙ, in the gas"], "method": {"structure": "The lowest form found of the neutral, a triplet, from starts that the learned potential OrbMol-v2 proposed. It was relaxed in ωB97X-D3(BJ), in PySCF.", "cross_section": "The binary-encounter-Bethe (BEB) model of Kim and Rudd (Phys. Rev. A 50, 3954), a formula with no fitted constant, on the binding and kinetic energies of Hartree–Fock orbitals from PySCF 2.15.1. Those are in def2-TZVP. The level with the largest share (73%) of the orbital that ωB97X-D3(BJ)'s ion lacks is moved to ωB97M-V's vertical ionisation energy, as is any that lies above that, and the others keep Hartree–Fock's energies, which are often too deep. The rates depend strongly on those levels, so they're rougher than the peak. It's the total over all the ions that a collision gives, but leaves out excitation followed by autoionisation. Orbitals of like energies are listed together. Atoms beyond Ne have that basis uncontracted, and SBKJC core potentials, after Huo and Kim (Chem. Phys. Lett. 319, 576). Ionisation from those cores is left out.", "on_G₀W₀'s_levels": "The same sum, on ωB97X-D3(BJ)'s orbitals in that basis, with their binding energies from PySCF's G₀W₀ (density-fitted, by analytic continuation), and with no level moved. Each estimates a band of the photoelectron spectrum, without spin–orbit coupling, though beyond about 20 eV a real band often breaks up into satellites. Levels that DFT puts deeper than 40 eV only keep DFT's energies, and are marked so. A level's make-up is Löwdin's, in the free atoms' orbitals. Each spin has levels of its own, which only roughly stand for the ion's multiplets.", "dipole_and_polarisability": "ωB97M-V without its VV10 term, in PySCF, with all electrons in x2c-TZVPPall and diffuse functions. The polarisability is the electronic part alone, from the dipole in small static fields."}, "checks_against_measurements": ["On 1 measured peak cross section of a transition metal's compound, BEB on Hartree–Fock's levels is off by 0.30 Å² (2.0%), but that is too few to judge. BEB on G₀W₀'s levels is off by 9.7%.", "The rates, and the cross sections away from the peak, aren't checked.", "On 23 measured first photoelectron bands of transition metals' compounds (mostly closed shells), G₀W₀ is off by a mean of 0.25 eV (2.6%) and at most 0.7 eV, which passes the limit of 5% that was set beforehand. Their deeper levels aren't checked.", "On 16 measured polarisabilities (of hydrides, halides, three metallocenes and OsO4), ωB97M-V is off by a mean of 0.31 Å³ (3.6%), which passes the limit of 6% that was set beforehand, as do its trends. It had no case like this one, so this counts as unchecked."], "vertical_ionisation_energy_eV": {"ωB97M-V": 8.92, "PBE0-D3(BJ)": 8.7, "r²SCAN-D4": 8.44, "B2GP-PLYP-D3(BJ)": 8.37, "CCSD(T)": 8.6}, "Hartree–Fock_orbitals_[binding_eV,kinetic_eV,electrons]": [[11.1, 34.7, 2, "moved to the ionisation energy"], [11.7, 19.1, 1], [12.0, 19.4, 2], [12.2, 19.6, 1], [12.4, 19.4, 1], [12.6, 26.1, 1], [12.9, 17.6, 1], [13.5, 22.0, 4], [13.8, 22.8, 2], [14.1, 22.3, 2], [14.2, 23.4, 2], [14.5, 26.2, 1], [15.2, 25.7, 1], [15.2, 28.9, 3], [16.7, 42.3, 2], [28.5, 14.5, 4], [30.0, 16.0, 4], [52.5, 50.4, 3], [56.5, 50.2, 3], [84.4, 33.2, 1], [87.5, 32.9, 1]], "BEB_cross_section_Å²": {"10 eV": 0.179, "12 eV": 0.539, "15 eV": 2.42, "20 eV": 6.9, "30 eV": 12.5, "50 eV": 16.7, "70 eV": 17.4, "100 eV": 16.6, "200 eV": 12.9, "500 eV": 7.42, "1000 eV": 4.46}, "its_peak": {"eV": 69, "Å²": 17.4}, "BEB_rate_coefficient_for_Maxwellian_electrons_m³_per_s": {"kT = 2 eV": {"value": 4.2e-16, "with_the_methods'_highest_and_lowest_ionisation_energies": [4.2e-16, 5.2e-16]}, "kT = 3 eV": {"value": 3.5e-15, "with_the_methods'_highest_and_lowest_ionisation_energies": [3.5e-15, 4e-15]}, "kT = 5 eV": {"value": 2.4e-14, "with_the_methods'_highest_and_lowest_ionisation_energies": [2.4e-14, 2.5e-14]}, "kT = 10 eV": {"value": 1.2e-13, "with_the_methods'_highest_and_lowest_ionisation_energies": [1.2e-13, 1.3e-13]}}, "on_G₀W₀'s_levels": {"G₀W₀_levels_[binding_eV,kinetic_eV,electrons,make-up]": [[9.0, 45.1, 2, "43% Mo 4d, 34% Br 4p"], [10.9, 19.5, 1, "91% Br 4p"], [11.2, 20.3, 3, "76% Br 4p, 23% Cl 3p"], [11.5, 21.6, 2, "60% Br 4p, 37% Cl 3p"], [12.0, 18.6, 1, "79% Br 4p"], [12.3, 20.8, 1, "57% Br 4p, 37% Cl 3p"], [12.4, 21.8, 3, "69% Cl 3p, 29% Br 4p"], [12.6, 22.6, 1, "57% Cl 3p, 39% Br 4p"], [12.8, 23.0, 1, "51% Br 4p, 31% Cl 3p"], [13.0, 22.8, 2, "53% Cl 3p, 26% Br 4p"], [13.0, 26.7, 1, "45% Br 4p, 29% Mo 4d"], [13.1, 23.2, 1, "72% Br 4p"], [13.3, 27.7, 1, "37% Br 4p, 31% Mo 4d"], [13.6, 31.8, 1, "51% Mo 4d, 35% Cl 3p"], [13.8, 29.5, 5, "66% Cl 3p, 26% Mo 4d"], [24.4, 14.8, 4, "90% Br 4s"], [25.2, 16.0, 4, "88% Cl 3s"], [47.3, 50.2, 3, "98% Mo 4p", "DFT's"], [48.9, 50.1, 3, "98% Mo 4p", "DFT's"], [75.3, 33.2, 2, "98% Mo 4s", "DFT's"]], "BEB_cross_section_Å²": {"10 eV": 0.137, "12 eV": 0.7, "15 eV": 3.69, "20 eV": 8.87, "30 eV": 15.1, "50 eV": 19.5, "70 eV": 20.0, "100 eV": 19.0, "200 eV": 14.6, "500 eV": 8.3, "1000 eV": 4.97}, "its_peak": {"eV": 66, "Å²": 20.1}, "BEB_rate_coefficient_for_Maxwellian_electrons_m³_per_s": {"kT = 2 eV": 5.5e-16, "kT = 3 eV": 4.7e-15, "kT = 5 eV": 3.1e-14, "kT = 10 eV": 1.5e-13}, "agreement": "Its first level, at 8.99 eV, is within 1% of ωB97M-V's vertical ionisation energy without its spin–orbit shift. Its peak is 16% above that on Hartree–Fock's levels, and its rate at kT = 3 eV is 33% above theirs."}, "in_ωB97M-V": {"dipole_moment_D": 0.1, "mean_polarisability_Å³": 17.7}, "atoms_in_ωB97X-D3(BJ)_Å": "Mo 0.000 0.000 0.000; Cl 0.463 -2.016 -0.806; Cl -2.170 0.222 0.415; Br 0.676 1.644 -1.554; Br 1.223 0.354 1.989", "run_times": ["ωB97X-D3(BJ) relaxations of a neutral species, with its vibrations, and its single points in four functionals and with spin–orbit coupling, and its ions at that structure, its Hartree–Fock orbitals and its dipole in small fields, in PySCF (5 atoms): 1,485 s on 8 vCPUs (Intel Xeon).", "ωB97X-D3(BJ) single points of a neutral and its cation, with the neutral's Hartree–Fock orbitals and G0W0 levels, in PySCF (5 atoms): 188 s on 4 vCPUs (Intel Xeon)."]}